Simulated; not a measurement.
{"formula": "Ag3FeV2O8", "space_group": "C2/c", "property": "lattice thermal conductivity", "of": {"temperature_K": 600}, "method": {"name": "the phonons' Boltzmann equation with three-phonon, four-phonon and isotope scattering but none by spins, and wave-like tunnelling between branches, on forces from r²SCAN+U", "program": "The DFT code, phono3py 4.13 and FourPhonon 1.3, with our own scripts for the force constants", "known_error": "In our tests near 300 K, some in PBEsol, crystals that were too anharmonic for this method or had imaginary modes came out at 0.3 to 4 times the measured value."}, "notes": ["An element's sites are numbered in the order in which the structure lists them.", "Wavevectors q are in the reciprocal axes of the conventional cell.", "The remaining notes are on the crystal's structure and ground state.", "In our tests on oxides, the gap in r²SCAN with a U missed measured ones by 0.5 eV on average, and was about as often too wide as too narrow.", "r²SCAN+U can choose the wrong magnetic order, or give one to a crystal that really has none."], "caution": "Some of these results are doubtful; see the notes after them.", "values": {"conductivity_W_per_m_K": null}, "structure": {"cell": {"a": 9.834, "b": 5.068, "c": 14.479, "beta": 95.15}, "sites": [["Ag", "4e", 0, 0.0375, 0.25], ["Ag", "8f", 0.1575, 0.444, 0.6484], ["Fe", "4a", 0, 0, 0], ["V", "8f", 0.1674, 0.4645, 0.8972], ["O", "8f", 0.0562, 0.1914, 0.8851], ["O", "8f", 0.1094, 0.3227, 0.4751], ["O", "8f", 0.1658, 0.1398, 0.0734], ["O", "8f", 0.1647, 0.3708, 0.2952]], "relaxed_in": "r²SCAN+U (U = 2.5 eV on Fe and 1 eV on V)", "starting_structure": "a measured one from the Crystallography Open Database"}, "ground_state": {"method": "r²SCAN+U", "program": "dft", "energy_above_hull_meV_per_atom": 0, "magnetic_order": "antiferromagnetic"}, "notes_on_the_results": {"notes": ["The conductivity isn't settled, since at 600 K the calculated widths of its phonons are on average 12.4% of their frequencies, and we trust this perturbation theory only up to 8%. The fitted force constants give no imaginary phonon.", "The solution itself came to 0.83 W/(m K), as a mean over directions. That and the figures below may be far off, and count as no values. In our tests, crystals that were too anharmonic mostly came out at 0.4 to 0.9 times their measured conductivities, but CuI at 4 times. The force constants were fitted to the forces in 36 randomly displaced supercells, with Born charges found by perturbation theory with PBEsol+U, on the crystal as relaxed in that, with a U of 3.5 eV on Fe and 2.4 eV on V.", "By direction, the solution came to 0.91 W/(m K) along a, 0.84 along b and 0.73 along c.", "The forces are those of the antiferromagnetic state that was calculated, at 0 K. Its spins then have less symmetry than the crystal, so the fit averages the force constants over their domains, and misses the harmonic forces by 2.5%. Heat that the spins carry is left out, and so is their scattering of phonons. That scattering would lower the lattice's part, above all where the spins are disordered. In our test at 300 K, MnF₂, MnO and MnTe, and NiO and Fe₂O₃ with a U, came out at 0.7 to 1.4 times their measured conductivities, but Cr₂O₃ at 3.4 times.", "The heat capacity is 3.00 MJ/(m³ K). In displacements as large as classical thermal motion's, the cubic forces are 24% of the harmonic ones. The strongest bonds set that figure, which says little of a loosely held atom. Over all the modes, most of which carry little heat, the phonons' widths are on average 12.4% of their frequencies. Four-phonon collisions make 23% of the scattering of those that carry the heat.", "Half of the heat is carried by phonons below 114 cm⁻¹, and nine tenths below 785, in a spectrum that reaches 895 and whose widest gap runs from 448 to 699. Half is carried by free paths of over 0.50 nm, in modes that hold 5.6% of the heat capacity. Half is carried by phonons that are faster than 1.3 km/s, and half by those that live longer than 0.35 ps. These medians follow whichever modes still carry the heat, so more scattering can raise them.", "By frequency, in steps of 100 cm⁻¹ from zero, the shares of the heat are 47, 17, 12, 6, 1, 0, 0, 9 and 8%. By branch, counted from the lowest at each wavevector, the first 6 carry 8, 6, 5, 4, 4 and 4%, and the other 78 together 69%.", "These are the 8 modes with the largest shares of the heat on this mesh of 210 wavevectors, each with its number of equivalent wavevectors, its frequency, speed and lifetime, and their joint share: branch 1 at q = (1/5, 0, 0), ×2, 5 cm⁻¹, 3.2 km/s, 3.4 ps, 2.4%; branch 6 at q = (0, 1/7, 0), ×2, 40 cm⁻¹, 2.6 km/s, 2.7 ps, 2.0%; branch 2 at q = (1/5, 1/7, 0), ×4, 25 cm⁻¹, 1.6 km/s, 3.7 ps, 1.7%; branch 7 at q = (0, 0, 1/3), ×2, 38 cm⁻¹, 3.6 km/s, 1.2 ps, 1.4%; branch 2 at q = (0, 0, 1/3), ×2, 15 cm⁻¹, 1.5 km/s, 6.5 ps, 1.3%; branch 1 at q = (0, 0, 1/3), ×2, 10 cm⁻¹, 1.2 km/s, 8.0 ps, 1.0%; branch 1 at q = (0, 1/7, 1/3), ×4, 17 cm⁻¹, 1.4 km/s, 3.2 ps, 1.0%; branch 2 at q = (1/5, 0, 0), ×2, 12 cm⁻¹, 1.6 km/s, 4.8 ps, 0.9%. The modes nearest Γ also stand for the longer waves that the mesh misses, so their shares, and those of the lowest frequencies, depend on the mesh. The four-phonon rates are sampled at random, so the lifetime and share of a mode that is scattered mostly that way can be far off.", "It would be 13% higher without four-phonon scattering, the same with one isotope of each element, and the same by relaxation times, which treat every collision as resisting the flow. Tunnelling between modes gives 73% of it, or 0.61 W/(m K), which is left out of the shares of the heat above. In grains of 100 nm, whose walls scatter every phonon, it is 0.83 W/(m K), or 100% as much. That includes 0.61 W/(m K) of tunnelling, which was calculated again with the walls' scattering added to the modes' widths. Of the heat in those grains, tunnelling aside, half is carried below 118 cm⁻¹ and nine tenths below 788, and the lowest three branches carry 19%. With tunnelling, the conductivity within such a grain is 0.91 W/(m K) along a, 0.84 along b and 0.73 along c. Tunnelling isn't calculated again for the mean values without four-phonon scattering and with one isotope of each element, but is held at 0.61 W/(m K).", "By the fitted force constants, the lowest optical mode at Γ is 21 cm⁻¹, moving the atoms mostly along a, with 48% of its kinetic energy on Ag (47% on Ag2), 23% on O, 18% on V and 12% on Fe; and the lowest mode of the waves that double the cell, at q = (0, 0, 1/2), is 14 cm⁻¹, moving the atoms mostly along a, with 55% of its kinetic energy on Ag (38% on Ag2 and 17% on Ag1), 20% on O and 16% on V. Under 40 cm⁻¹ the fit can be off by tens of cm⁻¹, and can hide a weak instability. A mode can be low because its atoms are heavy, so these shares needn't show which atom is held most loosely.", "At 600 K its phonons are strongly damped. Heat then also shifts their frequencies, which is left out, and can change the value by a third or more.", "A separate calculation of its harmonic spectrum, by frozen waves, found no imaginary mode at its own wavevectors."]}, "run_times": {"this_property": ["Drawing of randomly displaced supercells: 5 s on 4 vCPUs (AMD EPYC).", "r²SCAN+U single point, 40 runs (spin-polarised): from 72 s (168 atoms, 4 k-points) to 10 min (280 atoms, 2×2×2 k-mesh) on 16 vCPUs (AMD EPYC), summing to 2.1 h.", "PBEsol+U single point, 2 runs (56 atoms, spin-polarised): 25 s (16 k-points) and 51 s (60 k-points) on 16 vCPUs (AMD EPYC).", "PBEsol+U relaxation (56 atoms, 16 k-points, spin-polarised, 11 steps): 62 s on 16 vCPUs (AMD EPYC).", "PBEsol+U single point with band energies, 2 runs (56 atoms, 60 k-points, spin-polarised): 95 s (bands at 46 k-points) and 2.5 min (bands at 72 k-points) on 16 vCPUs (AMD EPYC).", "PBEsol+U DFPT permittivity and Born charges with their ground state (56 atoms, 36 k-points, further k-points of its own for the field's response, spin-polarised): 12 min on 16 vCPUs (AMD EPYC).", "phono3py and FourPhonon, phonon Boltzmann transport with three-phonon scattering and randomly sampled four-phonon processes, after a fit of force constants to given forces (28 atoms, 210 three-phonon q-points): 10 min on 16 vCPUs (AMD EPYC).", "Together these used 41 vCPU-hours."]}}